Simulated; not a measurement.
{"formula": "Ba2Au3ZnGe4", "space_group": "P-4m2", "property": "electric field gradients and quadrupole couplings", "method": {"name": "r²SCAN", "program": "dft", "known_error": "These runs use's own PAW data, which differ from the ground state's."}, "notes": ["The gradients are for atoms at rest. Vzz is the tensor's principal value of largest size. A coupling is the size of eQVzz/h, for the isotope's tabulated quadrupole moment Q (Stone, IAEA, INDC(NDS)-0833, 2021). A site's number counts its element's sites in the structure's order.", "Spin–orbit coupling is left out, which can move the gradients at and beside Au. In our tests it moved some heavy elements' by next to nothing, and Bi's in Bi₂Se₃ by over half."], "caution": "Some of these results are doubtful; see the notes after them.", "structure": {"cell": {"a": 4.569, "c": 10.776}, "sites": [["Ba", "2g", 0, 0.5, 0.2491], ["Au", "1a", 0, 0, 0], ["Au", "2g", 0, 0.5, 0.6251], ["Zn", "1b", 0.5, 0.5, 0], ["Ge", "1c", 0.5, 0.5, 0.5], ["Ge", "1d", 0, 0, 0.5], ["Ge", "2g", 0, 0.5, 0.8715]], "relaxed_in": "r²SCAN", "starting_structure": "a calculated one from the Alexandria database"}, "values": {"sites": {"Ba": {"Vzz_1e21_V_per_m2": 4.24, "asymmetry": 0.5, "isotope": "137Ba", "quadrupole_coupling_size_MHz": 24.2, "highest_NQR_line_MHz": 12.6}, "Au1": {"Vzz_1e21_V_per_m2": -5.88, "asymmetry": 0.0, "Vzz_axis": "along c", "isotope": "197Au", "quadrupole_coupling_size_MHz": 77.8, "highest_NQR_line_MHz": 38.9}, "Au2": {"Vzz_1e21_V_per_m2": -4.73, "asymmetry": 0.04, "Vzz_axis": "along c (towards a neighbouring Ge)", "isotope": "197Au", "quadrupole_coupling_size_MHz": 62.5, "highest_NQR_line_MHz": 31.3}, "Zn": {"Vzz_1e21_V_per_m2": -2.39, "asymmetry": 0.0, "isotope": "67Zn", "quadrupole_coupling_size_MHz": 7.04, "highest_NQR_line_MHz": 2.11}, "Ge1": {"Vzz_1e21_V_per_m2": -9.47, "asymmetry": 0.0, "isotope": "73Ge", "quadrupole_coupling_size_MHz": 44.9, "highest_NQR_line_MHz": 7.48}, "Ge2": {"Vzz_1e21_V_per_m2": -8.31, "asymmetry": 0.0, "isotope": "73Ge", "quadrupole_coupling_size_MHz": 39.4, "highest_NQR_line_MHz": 6.56}, "Ge3": {"Vzz_1e21_V_per_m2": -3.1, "asymmetry": 0.6, "isotope": "73Ge", "quadrupole_coupling_size_MHz": 14.7, "highest_NQR_line_MHz": 2.37}}}, "ground_state": {"method": "r²SCAN", "program": "dft", "energy_above_hull_meV_per_atom": 20, "magnetic_order": "none"}, "notes_on_the_results": {"notes": ["By Löwdin's projections in the DFT code, Au1's d orbitals hold 9.61 electrons, and dxy + dx²−y² − (dxz + dyz)/2 − dz² is +0.01, with z along the axis of Vzz; Au2's d orbitals hold 9.54 electrons, and dxy + dx²−y² − (dxz + dyz)/2 − dz² is −0.02, with z along the axis of Vzz. These counts move charge from anions to cations, so they compare only between sites with like neighbours, and to about 0.03 electron. A positive imbalance makes Vzz more positive, but uneven p orbitals, which aren't counted, often outweigh it.", "The gradient at Au1 and Au2 is less sure than the known error says. Those of linear gold(I) were 11 to 38% too small, and those of square-planar gold(III) up to 1.9 mm/s off, most of all where the measured one is near zero.", "At Ba, Zn, Ge1, Ge2 and Ge3, a coarser mesh of k-points may change the gradient by up to a quarter, or by 0.04 × 10²¹ V/m² where it is small."]}, "run_times": {"this_property": ["r²SCAN single point with electric field gradients (10 atoms, 1,690 k-points): 2.0 min on 4 vCPUs (Intel Xeon).", "r²SCAN single point with electric field gradients on a coarser k-mesh as a check (10 atoms, 784 k-points): 39 s on 4 vCPUs (Intel Xeon).", "r²SCAN single point (10 atoms, 384 k-points): 45 s on 4 vCPUs (AMD EPYC).", "Together these used 14 vCPU-minutes."]}}